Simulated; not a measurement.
{"formula": "LiBr", "space_group": "P6_3mc", "property": "electronic permittivity and Born charges", "method": {"name": "HSE06 perturbation theory, with the ions held, on the structure from r²SCAN", "program": "dft", "known_error": "In our tests of HSE06 on 19 crystals without moments, the electronic permittivity was typically 2% from the measured one, and at worst 35% too low."}, "notes": ["The indices and the reflectance, at normal incidence, hold well below the gap and above the vibrations, and the polarisability is by Clausius and Mossotti's relation. A single permittivity is a mean over directions, and the single index and the reflectance follow from the mean electronic permittivity. The principal indices are listed lowest first, and the birefringence is their spread.", "Tensors have x along a and y in the plane of a and b, and a Born tensor is that of the atom at its site's listed position, with a row for each direction of the field.", "The structure's stability wasn't tested in HSE06.", "The remaining notes are on the crystal's structure and ground state.", "The gap of a halide in r²SCAN is typically 25 to 35% too narrow, by our tests."], "structure": {"cell": {"a": 4.157, "c": 6.688}, "sites": [["Li", "2b", "1/3", "2/3", 0], ["Br", "2b", "1/3", "2/3", 0.3794]], "relaxed_in": "r²SCAN", "starting_structure": "a calculated one from the Materials Cloud three-dimensional crystals database, as copied in the data set Massive Atomic Diversity"}, "values": {"electronic_permittivity": 2.64, "refractive_index": 1.63, "principal_refractive_indices": [1.622, 1.622, 1.631], "birefringence": 0.009, "reflectance_below_the_gap": 0.057, "electronic_polarisability_Å3_per_formula_unit": 4.23, "electronic_permittivity_tensor": [[2.63, 0, 0], [0, 2.63, 0], [0, 0, 2.66]], "born_charges_e": [{"site": "Li", "mean": 1.04, "tensor": [[1.03, 0, 0], [0, 1.03, 0], [0, 0, 1.05]]}, {"site": "Br", "mean": -1.04, "tensor": [[-1.03, 0, 0], [0, -1.03, 0], [0, 0, -1.05]]}]}, "measured": ["Measured on LiBr (Fm-3m): electronic permittivity 3.16 (293 K).", "Measured on LiBr (Fm-3m): electronic permittivity 3.2 (square of refractive index).", "Measured on LiBr (Fm-3m): refractive index 1.752 (long-wavelength limit, n infinity).", "Measured on LiBr (cubic, Fm-3m): refractive index 1.783 (single crystal, at 589 nm, 298 K).", "Measured on LiBr (Fm-3m): refractive index 1.784 (at 589.3 nm)."], "ground_state": {"method": "r²SCAN", "program": "dft", "energy_above_hull_meV_per_atom": 0, "magnetic_order": "none"}, "run_times": {"this_property": ["HSE06 single point (4 atoms, 48 k-points): 6 s on 16 vCPUs (Intel Xeon).", "HSE06 DFPT permittivity and Born charges with their ground state (4 atoms, 48 k-points, further k-points of its own for the field's response): 16 s on 16 vCPUs (Intel Xeon).", "Together these used 5.9 vCPU-minutes."]}}